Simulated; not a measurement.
{"formula": "Pt2AgZn2", "space_group": "P4/mbm", "property": "plasma frequency and Fermi velocity", "method": {"name": "r²SCAN", "program": "The DFT code and BoltzTraP2 26.3.1", "known_error": "In our tests on 28 metals, its plasma frequencies missed the measured ones by 13% in the median and were mostly too high, most of all in the magnets Fe and FeSn, at 1.7 and 2.6 times the measured."}, "notes": ["BoltzTraP2 interpolated the bands from 150 irreducible k-points. The sums over the Fermi surface are at 300 K, without spin–orbit coupling. The plasma frequency is Drude's, unscreened. All electrons are taken to have one mean free path λ, which isn't calculated. Correlations that make electrons heavier are left out."], "structure": {"cell": {"a": 7.406, "c": 2.827}, "sites": [["Pt", "4g", 0.1387, 0.6387, 0], ["Ag", "2a", 0, 0, 0], ["Zn", "4h", 0.3408, 0.8408, 0.5]], "relaxed_in": "r²SCAN", "starting_structure": "a calculated one from the Alexandria database"}, "values": {"plasma_frequency_eV": 6.38, "rms_fermi_velocity_1e5_m_per_s": 9.9, "resistivity_times_mean_free_path_1e-16_ohm_m2": 12.4, "lowest_plasma_frequency_eV": 5.88, "highest_plasma_frequency_eV": 7.27, "resistivity_times_mean_free_path_along_best_axis_1e-16_ohm_m2": 9.19, "resistivity_times_mean_free_path_along_worst_axis_1e-16_ohm_m2": 15.0}, "ground_state": {"method": "r²SCAN", "program": "dft", "energy_above_hull_meV_per_atom": 83, "magnetic_order": "none"}, "notes_on_the_results": {"notes": ["The plasma frequency is 5.88 eV in the ab plane and 7.27 along c, with a root mean square of 6.38. On their own k-mesh, these sums have 0.25 states per eV and atom at the Fermi level.", "The resistivity times λ is 15.0 × 10⁻¹⁶ Ω m² in the ab plane and 9.19 along c, with a harmonic mean of 12.4."]}, "run_times": {"this_property": ["r²SCAN single point with band energies (10 atoms, 288 k-points, bands at 66 k-points): 17 s on 4 vCPUs (Intel Xeon).", "r²SCAN single point with band energies, 2 runs (10 atoms, 288 k-points): 14 s (bands at 150 k-points) and 16 s (bands at 320 k-points) on 16 vCPUs (Intel Xeon).", "BoltzTraP2, band interpolation and Boltzmann transport, 2 runs (10 atoms, 8 bands): 15 s (150 irreducible k-points) and 19 s (66 irreducible k-points) on 4 vCPUs (Intel Xeon).", "Together these used 11 vCPU-minutes."]}}